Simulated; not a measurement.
{"formula": "TiSn7O16", "space_group": "Immm", "property": "point defect", "of": {"defect": "N on O's site", "site": ["O", "8l", 0, 0.1904, 0.1189]}, "method": {"name": "r²SCAN supercell at one k-point, searched from several starting structures in PBEsol, corrected for its size, and set against HSE06's band edges", "program": "VASP 6.6.1, with our DFT code for the band edges and the permittivity, and pydefect 0.10.1 for the correction", "known_error": "Twenty-four acceptors' levels were 0.26 eV from measured ones on average, and mostly too deep; formation energies were 0.5 eV off for Schottky and Frenkel pairs, nearly all in halides, and a like calculation of neutral oxygen vacancies was 0.8 eV off."}, "notes": ["Charges from +1 to −1 were calculated, in a supercell of 96 atoms whose images lie 9.5 Å apart. There, at one mean-value k-point, away from Γ, VASP relaxed eight defect structures with PBEsol, and then, with r²SCAN, the best at each charge that the defect held. A relaxation stops, often at its first step in the second functional, once it is predicted to gain under 4 meV more in the first or 8 meV in the second, and that gain is counted. One that runs out of steps may have up to 50 meV left. The size correction (after Kumagai and Oba) uses a static permittivity of 13.3 to 18.1 by axis. Of three sites it is on the one that is lowest at a charge of −1, by 0.02 and 0.22 eV in PBEsol. Its other charges were started only there, and on another site its levels may differ. Of the five sites that O has, only three were calculated.", "N₂ and O₂ are taken as no richer than at 1000 K and 1 bar, and all else is at 0 K.", "Only the nearest neighbours are listed, so longer bonds may be left out. In such a compound of Ti, HSE06's gap may be too wide as well as too narrow, and the levels' depths err with it. The edges' error also passes into the formation energies of charged states, and of those with a shallow or localised carrier.", "The remaining notes are on the crystal's structure and ground state.", "The gap in r²SCAN is typically 20 to 30% too narrow, by our tests."], "caution": "Some of these results are doubtful; see the notes after them.", "values": {"host_band_gap_eV": 3.39, "stable_charges": [0, -1], "further_charges_may_be_stable": true, "transition_levels": [{"charges": "0/-1", "above_valence_band_eV": 2.14, "below_conduction_band_eV": 1.25}], "formation_energy_with_fermi_level_at_valence_band_top_eV": {"0": 2.83, "-1": 4.97}, "formation_energy_with_fermi_level_in_mid_gap_eV": 2.83, "growth_for_these_energies": {"favours_the_defect": "most", "chemical_potentials_from_elements_at_0_K_eV": {"N": -1.03, "O": -2.8}, "in_equilibrium_with": ["the phases into which the crystal would decompose, in its place", "N₂ gas at 1000 K and 1 bar", "elemental Sn", "solid TiO₂ from the Materials Project"]}, "unpaired_electrons": {"0": 1, "-1": 0}, "capture_of_a_carrier": {"charge_before": -1, "captures": "hole", "zero_phonon_line_eV": 2.14, "relaxation_energy_eV": 1.07, "mean_phonon_energy_meV": 60, "huang_rhys_factor": 17.8, "classical_barrier_to_nonradiative_capture_eV": 0.26, "emission_peak_if_radiative_eV": 1.07, "emission_width_at_300_K_eV": 0.66}}, "structure": {"cell": {"a": 6.7, "b": 6.708, "c": 12.692}, "sites": [["Ti", "2a", 0, 0, 0], ["Sn", "2c", 0.5, 0.5, 0], ["Sn", "4i", 0, 0, 0.2474], ["Sn", "4j", 0.5, 0, 0.1236], ["Sn", "4j", 0.5, 0, 0.3757], ["O", "4e", 0.2988, 0, 0], ["O", "4f", 0.1955, 0.5, 0], ["O", "8l", 0, 0.1904, 0.1189], ["O", "8l", 0, 0.1944, 0.374], ["O", "8m", 0.3058, 0, 0.2499]], "relaxed_in": "r²SCAN", "starting_structure": "an ordered model of a disordered alloy, made by putting other elements into a structure from the Materials Project or the Crystallography Open Database and relaxing it with the learned potential PET-OMat"}, "ground_state": {"method": "r²SCAN", "program": "our DFT code", "energy_above_hull_meV_per_atom": 15, "magnetic_order": "none"}, "notes_on_the_results": {"notes": ["Aligned by the mean electrostatic potential, HSE06's valence-band top lies 0.86 eV below r²SCAN's, and its conduction-band bottom 0.18 eV above r²SCAN's, whose gap is 2.35 eV with the supercell's settings. These values leave out spin–orbit coupling, which hardly changes the ground state's gap. Unless it is said below, a deep level stays put while those edges move, so its depth changes by that edge's shift.", "At a charge of −1, it has 1 Ti at 1.85 Å and 2 Sn at 2.05 Å, where O had 1 Ti at 1.98 Å and 2 Sn at 2.07 Å. At a charge of 0, with one unpaired electron and 75% of the atoms' spin on one N, it has 1 Ti at 2.05 Å and 2 Sn at 2.10 Å, where O had 1 Ti at 1.98 Å and 2 Sn at 2.07 Å. At a charge of +1, it has 1 Ti at 2.05 Å and 2 Sn at 2.13 Å, where O had 1 Ti at 1.98 Å and 2 Sn at 2.07 Å.", "These energies put the crystal 15 meV per atom above its competing phases of other formulas, which is within the functional's error, so it is taken as level with them, which narrows the chemical potentials' range or fixes them.", "At a charge of −1 the defect can capture a hole from the valence-band top, which frees 2.14 eV. The atoms then move, by 1.9 amu^½ Å in mass-weighted distance, and give 1.07 eV to phonons, so the emission peaks at 1.07 eV. Of that relaxation, 0.30 eV is the correction for the cell's size, mostly for the ions' polarisation beyond it. The motion and its forces are only those within the cell. By the forces that set off that motion, the phonons' mean energy is 60 meV, and so the Huang–Rhys factor is 18. That makes the band 0.60 eV wide at half its height in the cold, and 0.66 eV at 300 K. The two states' parabolas cross 0.26 eV up, which is the classical barrier to capture without light. Any error in HSE06's gap passes into these energies. Stiff modes rule the phonons' mean energy, so the Huang–Rhys factor is a lower bound. The hole is taken from its band's edge, though by this method it first traps itself in this crystal, by 0.30 eV, which would lower the zero-phonon line by as much. In our tests in GaN, this method's emission peaks were 0.15 to 0.9 eV too low.", "At a charge of +1, but for the move of the valence-band top to HSE06's, holes are bound hardly more deeply than in the perfect crystal, if at all, and may lie on the host. So that charge isn't counted. Whether a charge more positive than 0 is stable isn't known, since that turns on an energy that this method can't give.", "These numbers aren't settled, and are only for information. With the Fermi level at the valence-band top, the formation energy came out at 2.65 eV at a charge of +1. Counted from the valence-band top, the runs put the level (+1/0) at 0.18 eV."]}, "run_times": {"this_property": ["Our DFT code, r²SCAN single point (24 atoms, 32 k-points): 19 s on 4 vCPUs (Intel Xeon).", "Our DFT code, HSE06 single point (24 atoms, 32 k-points): 62 s on 16 vCPUs (AMD EPYC).", "Our DFT code, r²SCAN single point with band energies (24 atoms, 75 k-points, bands at 4 k-points): 23 s on 4 vCPUs (Intel Xeon).", "Our DFT code, r²SCAN DFPT Γ-point phonons, permittivity and Born charges with their ground state (24 atoms, 72 k-points, further k-points of its own for the field's response): 95 s on 16 vCPUs (AMD EPYC).", "pydefect, finite-size charge corrections, 9 runs: 3 to 4 s each on 4 vCPUs (AMD EPYC), summing to 28 s.", "Its runs, timed or not, include those on the perfect crystal, and any on an element, but not those behind its hull of competing phases."]}}